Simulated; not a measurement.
{"material": "amorphous Fe₃₉Co₃₁B₃₀", "nominal_atomic_percent": {"B": 30.0, "Co": 31.0, "Fe": 39.0}, "how_its_cells_were_made": "The learned potential PET-OMat-S 1.0 cooled 4 melts of about 99 atoms (starting temperature 2400 to 2700 K) at 66 to 74 K/ps, with its pressure corrected to DFT's, to 45% of their starting temperature, and then to 300 K in a few ps. VASP, in r²SCAN at one k-point, with collinear spin from a ferromagnetic start, then relaxed each glass's atoms and volume at 0 K. So fast a quench leaves more disorder than a real glass has, and the composition may really crystallise or unmix.", "cell": "Number 2 of 4. One cell's values scatter about the glass's.", "atoms_in_the_cell": {"B": 29, "Co": 31, "Fe": 39}, "structure": {"method": "A learned potential's quench, relaxed in r²SCAN by VASP.", "cubic_cell_side_angstrom": 9.84, "positions_angstrom": {"B": [[8.56, 5.65, 4.83], [5.37, 2.94, 2.72], [7.77, 0.64, 2.68], [3.16, 8.01, 0.81], [1.08, 3.95, 6.44], [5.43, 6.12, 7.26], [2.02, 6.29, 9.45], [9.56, 1.72, 9.35], [8.17, 6.88, 7.7], [1.53, 7.26, 6.67], [5.65, 2.47, 8.97], [6.78, 8.9, 0.04], [2.69, 8.78, 6.53], [4.79, 7.67, 7.89], [6.18, 3.85, 6.25], [7.13, 6.75, 2.08], [4.69, 1.17, 5.28], [9.23, 1.53, 2.41], [9.26, 3.25, 3.02], [0.56, 6.5, 2.05], [3.74, 4.91, 4.68], [4.37, 5.32, 1.42], [7.32, 9.71, 6.61], [2.38, 0.05, 3.56], [8.81, 0.46, 5.8], [0.81, 1.45, 7.88], [5.9, 9.76, 5.43], [4.19, 3.53, 8.68], [2.56, 9.58, 0.11]], "Co": [[1.18, 2.06, 3.5], [6.04, 1.18, 3.61], [5.89, 5.09, 2.78], [8.36, 5.13, 8.65], [1.9, 8.14, 2.64], [6.65, 8.84, 2.12], [5.02, 3.29, 4.71], [3.75, 9.68, 1.92], [0.38, 5.39, 0.36], [2.62, 0.76, 5.5], [4.54, 9.42, 6.84], [7.34, 5.62, 6.41], [7.28, 6.96, 4.03], [8.51, 1.84, 4.27], [1.67, 1.76, 9.66], [6.07, 4.35, 8.2], [3.57, 4.19, 2.85], [3.98, 1.53, 9.59], [2.0, 5.41, 7.71], [0.21, 6.71, 4.01], [2.43, 2.85, 7.57], [4.33, 8.97, 4.27], [8.62, 1.19, 7.68], [3.84, 6.67, 3.51], [6.44, 7.01, 8.85], [0.02, 4.09, 4.69], [6.35, 0.67, 8.49], [2.61, 6.15, 1.47], [0.49, 1.96, 5.99], [1.2, 4.51, 2.65], [2.74, 2.43, 1.65]], "Fe": [[7.56, 9.31, 4.45], [0.45, 9.6, 9.13], [0.29, 9.74, 4.21], [2.71, 7.97, 8.43], [8.34, 0.46, 0.63], [2.7, 0.49, 7.94], [5.16, 7.2, 1.36], [0.7, 9.36, 6.79], [7.33, 3.94, 4.35], [3.72, 6.95, 6.29], [2.56, 3.21, 5.13], [6.34, 7.86, 6.35], [1.94, 5.59, 5.21], [0.06, 3.06, 1.07], [6.93, 5.12, 0.65], [4.06, 4.54, 6.73], [8.13, 8.78, 8.27], [9.05, 8.31, 2.5], [6.76, 1.79, 5.99], [8.42, 7.25, 0.4], [3.72, 1.65, 3.5], [8.62, 5.3, 2.52], [2.48, 4.12, 0.03], [1.1, 0.4, 1.73], [0.25, 3.54, 8.39], [8.4, 3.47, 6.61], [1.95, 8.1, 4.86], [5.1, 3.57, 0.77], [7.42, 2.88, 2.02], [5.95, 1.12, 1.09], [1.04, 7.86, 0.58], [4.2, 5.86, 9.12], [9.73, 5.65, 6.57], [5.51, 5.8, 5.08], [4.68, 2.19, 7.09], [8.91, 7.84, 5.84], [4.7, 8.96, 9.52], [7.7, 2.81, 9.39], [0.27, 7.2, 8.31]]}}, "density": {"method": "The volume that VASP's r²SCAN gave after the learned potential's quench.", "known_error": "Against 31 measured amorphous metals it was 3% high on average, and its root-mean-square error in a change was 9%.", "g_per_cm3": 7.53}}